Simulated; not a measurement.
{"material": "ZrO2 with Y on 12.5% of the cation sites, Ce on 6.25% of the cation sites and compensating vacancies on 3.12% of the O sites, stress-free", "wanted": "its permittivity, stiffness and piezoelectric constants", "series": ["Fluorite oxides with 4 Y on cation sites, 2 Ce on cation sites and 2 anion vacancies, in a cell of 32 formula units, stress-free: the host changes", "ZrO2 with 4 X on cation sites, 2 Ce on cation sites and 2 anion vacancies, in a cell of 32 formula units, stress-free: the element X changes", "ZrO2 with 4 Y on cation sites, 2 X on cation sites and 2 anion vacancies, in a cell of 32 formula units, stress-free: the element X changes", "ZrO2 with 2n Y on cation sites, n Ce on cation sites and n anion vacancies, in a cell of 32 formula units, stress-free: the number n changes"], "method": "Plane-wave PAW DFT in our DFT code, at 0 K, in a neutral periodic cell of 32 formula units, Zr26Y4Ce2O62, with a smooth cutoff centred at 570 eV (510 in HSE06). Structures were searched with the learned potential PET-MAD, and relaxed on the forces of r²SCAN+rVV10. The cations are in one fixed quasi-random arrangement. Vacancies and guest anions are on the lowest sites that a search of each stress-free phase found. The search for the tetragonal phase leans against forms in which Hf and Zr lose their eighth bond, so such a form can lie lower. The cell's edges are relaxed and its angles held, but for the monoclinic one. Values in r²SCAN, PBEsol, LDA and HSE06 are each relaxed again in that functional, on its own lattice. Gaps are between the last filled and the first empty level on four k-points that include Γ, after a search for lower electronic states. Optical permittivities and Born charges are by perturbation theory, on k-points that our DFT code refines. The ions' harmonic response, the stiffness and the Berry phases are by finite differences on the k-point (¼, ¼, ¼), and in HSE06 on those four points.", "definitions": "Permittivities are relative and at fixed strain, stiffnesses are at fixed field, and piezoelectric constants are the proper ones. All are those of one domain, with no part from moving walls, hopping defects or a change of phase. Axes 1, 2 and 3 are x, y and z, which lie along or near each cell's a, b and c. In the polar phase a is the long axis, and c points along the polarisation as counted from the fluorite structure. The tetragonal phase has a cell like the fluorite's, and its fourfold axis is that of its largest shift, which is usually a. d33f is along c, with the plane across it clamped. A mean is a third of the trace. The effective polar frequency is that at which one vibration with all the Born charges' strength would give the ions' part of the permittivity. The shifts are means along axis 3, for a field or a strain along it, and linearity is tested only there. Coordinations are Hoppe's effective ones.", "known_errors": ["Mean errors of r²SCAN+rVV10 against measurements at room temperature, with marks that were set beforehand: monoclinic and polar fluorites' static permittivity, 17% on 4 values (mark 25%); bulk yttria-stabilised zirconia's static permittivity, 21% on 4 values (mark 20%) and 44% on 1 change with doping, which misses; doped tetragonal and cubic films' static permittivity, 41% on 6 values (mark 25%), which misses; yttria-stabilised zirconia's optical permittivity, 9% on 1 value (mark 10%).", "For HfO2 and its alloys alone, the sizes were off by these amounts: static permittivity −31 to +145% (8 values).", "For ZrO2 and its alloys alone, the sizes were off by these amounts: static permittivity −11 to +27% (6 values); optical permittivity +9% (1 value).", "Laboratories differ by up to about half on these permittivities. Stiffnesses, piezoelectric constants, strained films and uncompensated vacancies weren't checked against measurements.", "Against denser k-meshes, in one or two doped cells, the semilocal permittivities, stiffnesses and e33 moved by 0.2% at most, and the shears' e by under 2%, but the one k-point splits tetragonal HfO2's two equal principal values by up to 6%.", "In 16 polar cells VASP, along our DFT code's patterns of shifts, differed on average by 2.9% in the ions' part of ε33, 3.7% in e33 and 0.6% in C33.", "In 3 doped hafnias, the standard deviation between two or three quasi-random arrangements was 0 to 2% in the monoclinic phase's mean static permittivity, 1 to 5% in the polar one's, 18 to 39% in the tetragonal one's and 7 to 43% in e33.", "In 5 doped zirconias, the standard deviation between two or three quasi-random arrangements was 0 to 1% in the monoclinic phase's mean static permittivity, 1 to 10% in the polar one's, 2 to 7% in the tetragonal one's and 3 to 32% in e33."], "doubts": ["Some of these results are doubtful; see the notes after them."], "phases": {"polar orthorhombic (Pca2₁)": {"mean_static_permittivity": {"r²SCAN+rVV10": 29.1, "r²SCAN": 29.1, "PBEsol": 30.9, "HSE06": 27.9}, "static_permittivity_11_22_33": {"r²SCAN+rVV10": [22.9, 27.8, 36.8], "r²SCAN": [23.4, 28.5, 35.3], "PBEsol": [24.4, 29.9, 38.5], "HSE06": [22.7, 27.4, 33.7]}, "mean_optical_permittivity": {"r²SCAN+rVV10": 5.01, "r²SCAN": 4.99, "PBEsol": 5.48, "HSE06": 4.59}, "e33_C_per_m2": {"r²SCAN+rVV10": -0.37, "r²SCAN": -0.43, "PBEsol": -0.25, "HSE06": -0.4}, "e31_C_per_m2": {"r²SCAN+rVV10": 0.37, "r²SCAN": -0.2, "PBEsol": 0.53, "HSE06": -0.26}, "e32_C_per_m2": {"r²SCAN+rVV10": -0.72, "r²SCAN": -0.9, "PBEsol": -0.59, "HSE06": -0.81}, "e15_C_per_m2": {"r²SCAN+rVV10": 0.09, "r²SCAN": 0.06, "PBEsol": 0.09, "HSE06": 0.06}, "e24_C_per_m2": {"r²SCAN+rVV10": 0.9, "r²SCAN": 0.79, "PBEsol": 0.95, "HSE06": 0.72}, "d33_pm_per_V": {"r²SCAN+rVV10": -0.8, "r²SCAN": -0.5, "PBEsol": -0.7, "HSE06": -0.4}, "d31_pm_per_V": {"r²SCAN+rVV10": 3.1, "r²SCAN": 0.8, "PBEsol": 3.8, "HSE06": 0.4}, "d32_pm_per_V": {"r²SCAN+rVV10": -2.3, "r²SCAN": -2.3, "PBEsol": -2.2, "HSE06": -1.9}, "d15_pm_per_V": {"r²SCAN+rVV10": 1.4, "r²SCAN": 0.9, "PBEsol": 1.5, "HSE06": 1.1}, "d24_pm_per_V": {"r²SCAN+rVV10": 15.3, "r²SCAN": 13.1, "PBEsol": 17.5, "HSE06": 11.8}, "d33f_pm_per_V": {"r²SCAN+rVV10": -0.81, "r²SCAN": -1.03, "PBEsol": -0.47, "HSE06": -0.89}, "C11_C22_C33_GPa": {"r²SCAN+rVV10": [325, 386, 373], "r²SCAN": [317, 378, 368], "PBEsol": [312, 372, 360], "HSE06": [317, 390, 380]}, "C23_C13_C12_GPa": {"r²SCAN+rVV10": [126, 100, 122], "r²SCAN": [123, 95, 117], "PBEsol": [124, 97, 118], "HSE06": [123, 90, 112]}, "C44_C55_C66_GPa": {"r²SCAN+rVV10": [62, 65, 81], "r²SCAN": [63, 60, 79], "PBEsol": [57, 60, 77], "HSE06": [65, 58, 79]}, "Hill_bulk_and_shear_moduli_GPa": {"r²SCAN+rVV10": [195, 86], "r²SCAN": [190, 84], "PBEsol": [189, 81], "HSE06": [190, 86]}, "gap_eV": {"r²SCAN+rVV10": 2.15, "r²SCAN": 2.11, "PBEsol": 1.89, "HSE06": 3.74}, "lattice_constants_A": {"r²SCAN+rVV10": [5.263, 5.147, 5.143], "r²SCAN": [5.281, 5.158, 5.156], "PBEsol": [5.247, 5.135, 5.13], "HSE06": [5.263, 5.141, 5.14]}, "no_value": {"LDA": "It distorted past our own limits for counting it as that phase, or changed its variant. It ended 0.33 Å rms from the pure polar phase, with 7 atoms over 0.7 Å from its sites, and 45% of the way to the tetragonal phase."}, "what_explains_them_in_r²SCAN+rVV10": {"volume_per_cation_site_A3": 34.83, "density_g_per_cm3": 5.959, "by_element": {"Y": {"coordination": 6.7, "bond_A": 2.278, "bader_charge_e": 2.25, "mean_born_charge_e": 3.99, "shift_against_O_pm_per_MV_per_cm": 1.81, "shift_against_O_pm_per_percent_of_strain": -0.27}, "Zr": {"coordination": 6.5, "bond_A": 2.144, "bader_charge_e": 2.68, "mean_born_charge_e": 5.35, "shift_against_O_pm_per_MV_per_cm": 1.43, "shift_against_O_pm_per_percent_of_strain": -0.39}, "Ce": {"coordination": 7.5, "bond_A": 2.319, "bader_charge_e": 2.4, "mean_born_charge_e": 5.27, "shift_against_O_pm_per_MV_per_cm": 1.35, "shift_against_O_pm_per_percent_of_strain": -0.62}, "O": {"coordination": 3.4, "bond_A": 2.165, "bader_charge_e": -1.35, "mean_born_charge_e": -2.67}}, "largest_shear_stress_that_the_held_shape_leaves_GPa": 0.4, "anions'_mean_polar_shift_A": 0.166, "vacancies'_and_guest_anions'_sites": [{"what": "anion vacancy", "bonded_sites": ["Zr", "Zr", "Zr"], "nearest_dopant_A": 3.5, "nearest_vacancy_A": 2.7}, {"what": "anion vacancy", "bonded_sites": ["Zr", "Zr", "Zr"], "nearest_dopant_A": 3.5, "nearest_vacancy_A": 2.7}], "effective_polar_frequency_per_cm": 267, "ions'_part_of_the_permittivity_33": {"linear": 31.8, "between fields of ±1 MV/cm": 32.5}, "with_the_ions_clamped": {"e33_C_per_m2": 0.41, "C33_GPa": 415}, "ions'_part_of_e33_C_per_m2": {"linear": -0.78, "between strains of ±0.5%": -0.78}}}, "tetragonal (P4₂/nmc)": {"mean_static_permittivity": {"r²SCAN+rVV10": 32.6, "r²SCAN": 37.3, "PBEsol": 34.5, "LDA": 31.9, "HSE06": 29.5}, "static_permittivity's_principal_values": {"r²SCAN+rVV10": [25.6, 32.9, 39.4], "r²SCAN": [26.7, 35.3, 50.0], "PBEsol": [27.7, 35.0, 41.0], "LDA": [27.2, 32.5, 35.9], "HSE06": [24.4, 28.1, 35.9]}, "mean_optical_permittivity": {"r²SCAN+rVV10": 5.05, "r²SCAN": 5.03, "PBEsol": 5.53, "LDA": 5.54, "HSE06": 4.6}, "Hill_bulk_and_shear_moduli_GPa": {"r²SCAN+rVV10": [188, 73]}, "gap_eV": {"r²SCAN+rVV10": 2.36, "r²SCAN": 2.32, "PBEsol": 2.11, "LDA": 2.2, "HSE06": 3.86}, "lattice_constants_A": {"r²SCAN+rVV10": [5.158, 5.141, 5.18], "r²SCAN": [5.17, 5.154, 5.204], "PBEsol": [5.143, 5.127, 5.159], "LDA": [5.1, 5.085, 5.106], "HSE06": [5.153, 5.147, 5.202]}, "share_of_Hf_and_Zr_with_eight_bonds_of_those_that_vacancies_allow": {"r²SCAN+rVV10": 0.77, "r²SCAN": 0.77, "PBEsol": 0.77, "LDA": 0.92, "HSE06": 0.46}, "what_explains_them_in_r²SCAN+rVV10": {"volume_per_cation_site_A3": 34.33, "density_g_per_cm3": 6.045, "by_element": {"Y": {"coordination": 7.4, "bond_A": 2.316, "bader_charge_e": 2.26, "mean_born_charge_e": 3.99, "shift_against_O_pm_per_MV_per_cm": 0.74}, "Zr": {"coordination": 6.7, "bond_A": 2.156, "bader_charge_e": 2.69, "mean_born_charge_e": 5.41, "shift_against_O_pm_per_MV_per_cm": 0.82}, "Ce": {"coordination": 7.7, "bond_A": 2.309, "bader_charge_e": 2.41, "mean_born_charge_e": 5.28, "shift_against_O_pm_per_MV_per_cm": 0.78}, "O": {"coordination": 3.5, "bond_A": 2.181, "bader_charge_e": -1.35, "mean_born_charge_e": -2.7}}, "largest_shear_stress_that_the_held_shape_leaves_GPa": 0.4, "anions'_mean_tetragonal_shift_along_a_b_c_A": [0.09, 0.05, 0.15], "vacancies'_and_guest_anions'_sites": [{"what": "anion vacancy", "bonded_sites": ["Y", "Zr", "Zr", "Zr"], "nearest_dopant_A": 2.4, "nearest_vacancy_A": 5.8}, {"what": "anion vacancy", "bonded_sites": ["Zr", "Zr", "Zr", "Zr"], "nearest_dopant_A": 4.0, "nearest_vacancy_A": 5.8}], "effective_polar_frequency_per_cm": 252, "ions'_part_of_the_permittivity_33": {"linear": 20.8, "between fields of ±1 MV/cm": 20.8}}}, "monoclinic (P2₁/c)": {"mean_static_permittivity": {"r²SCAN+rVV10": 20.3, "r²SCAN": 20.6, "PBEsol": 20.9, "LDA": 19.8, "HSE06": 19.7}, "static_permittivity's_principal_values": {"r²SCAN+rVV10": [18.2, 20.2, 22.4], "r²SCAN": [18.4, 20.7, 22.6], "PBEsol": [18.7, 20.9, 23.0], "LDA": [18.0, 19.7, 21.9], "HSE06": [17.7, 19.8, 21.5]}, "mean_optical_permittivity": {"r²SCAN+rVV10": 4.79, "r²SCAN": 4.76, "PBEsol": 5.21, "LDA": 5.21, "HSE06": 4.39}, "Hill_bulk_and_shear_moduli_GPa": {"r²SCAN+rVV10": [180, 77]}, "gap_eV": {"r²SCAN+rVV10": 2.2, "r²SCAN": 2.19, "PBEsol": 1.98, "LDA": 2.0, "HSE06": 3.99}, "lattice_constants_A": {"r²SCAN+rVV10": [5.38, 5.217, 5.228], "r²SCAN": [5.398, 5.234, 5.241], "PBEsol": [5.365, 5.212, 5.224], "LDA": [5.319, 5.171, 5.183], "HSE06": [5.382, 5.225, 5.223]}, "what_explains_them_in_r²SCAN+rVV10": {"angles_deg": [90.0, 90.0, 98.6], "volume_per_cation_site_A3": 36.28, "density_g_per_cm3": 5.721, "by_element": {"Y": {"coordination": 6.6, "bond_A": 2.279, "bader_charge_e": 2.25, "mean_born_charge_e": 3.98, "shift_against_O_pm_per_MV_per_cm": 0.61}, "Zr": {"coordination": 6.5, "bond_A": 2.136, "bader_charge_e": 2.67, "mean_born_charge_e": 5.25, "shift_against_O_pm_per_MV_per_cm": 0.61}, "Ce": {"coordination": 6.7, "bond_A": 2.272, "bader_charge_e": 2.4, "mean_born_charge_e": 5.35, "shift_against_O_pm_per_MV_per_cm": 0.66}, "O": {"coordination": 3.4, "bond_A": 2.156, "bader_charge_e": -1.34, "mean_born_charge_e": -2.63}}, "vacancies'_and_guest_anions'_sites": [{"what": "anion vacancy", "bonded_sites": ["Y", "Zr", "Zr"], "nearest_dopant_A": 2.2, "nearest_vacancy_A": 6.3}, {"what": "anion vacancy", "bonded_sites": ["Zr", "Zr", "Zr"], "nearest_dopant_A": 3.6, "nearest_vacancy_A": 6.3}], "effective_polar_frequency_per_cm": 327, "ions'_part_of_the_permittivity_33": {"linear": 15.4, "between fields of ±1 MV/cm": 15.4}}}}, "changes": {"from": "ZrO2, stress-free", "the polar phase's mean static permittivity": {"r²SCAN+rVV10": 4.1, "r²SCAN": 3.3, "PBEsol": 4.5, "HSE06": 3.1, "methods_agree_on_the_sign": "yes"}, "the polar phase's e33, in C/m²": {"r²SCAN+rVV10": 1.29, "r²SCAN": 1.05, "PBEsol": 1.31, "HSE06": 1.01, "methods_agree_on_the_sign": "yes"}, "the polar phase's d33 with its plane clamped, in pm/V": {"r²SCAN+rVV10": 3.62, "r²SCAN": 2.87, "PBEsol": 3.82, "HSE06": 2.67, "methods_agree_on_the_sign": "yes"}, "the tetragonal phase's mean static permittivity": {"r²SCAN+rVV10": -16.1, "r²SCAN": -19.5, "PBEsol": -17.0, "LDA": -8.3, "HSE06": -22.8, "methods_agree_on_the_sign": "yes"}, "the monoclinic phase's mean static permittivity": {"r²SCAN+rVV10": 0.5, "r²SCAN": 0.5, "PBEsol": 0.3, "LDA": 0.3, "HSE06": 0.5, "methods_agree_on_the_sign": "yes"}}, "r²SCAN+rVV10_structure_of_the_polar_phase": {"cell_A": [[10.526, 0.0, 0.0], [0.0, 10.294, 0.0], [0.0, 0.0, 10.286]], "fractional_positions": {"Y": "0.9906 0.9984 0.9987; 0.5022 0.4918 0.5033; 0.5089 0.2548 0.2476; 0.2540 0.4964 0.7507", "Zr": "0.9873 0.9912 0.5005; 0.0114 0.7604 0.7509; 0.0228 0.7549 0.2527; 0.9830 0.4904 0.0086; 0.9907 0.4886 0.5021; 0.0115 0.2586 0.7493; 0.0171 0.2521 0.2528; 0.7615 0.9980 0.7466; 0.7692 0.9857 0.2511; 0.7607 0.7565 0.9944; 0.7387 0.7605 0.5032; 0.7671 0.4841 0.2601; 0.7348 0.2546 0.0013; 0.7367 0.2500 0.4958; 0.4837 0.9981 0.9929; 0.4886 0.9933 0.4991; 0.5118 0.7665 0.2504; 0.4859 0.4816 0.9992; 0.5089 0.2560 0.7471; 0.2587 0.0029 0.7427; 0.2670 0.9902 0.2488; 0.2317 0.7607 0.9861; 0.2381 0.7582 0.5106; 0.2535 0.4900 0.2456; 0.2323 0.2598 0.0014; 0.2381 0.2627 0.4993", "Ce": "0.7541 0.4992 0.7505; 0.4997 0.7531 0.7599", "O": "0.8623 0.8640 0.8656; 0.8850 0.8571 0.6206; 0.8679 0.8495 0.3739; 0.8965 0.8476 0.1260; 0.8994 0.6211 0.8601; 0.8436 0.6034 0.5768; 0.9319 0.5921 0.3312; 0.8225 0.5977 0.0980; 0.8656 0.3600 0.8822; 0.8852 0.3578 0.6244; 0.8713 0.3520 0.3782; 0.8843 0.3581 0.1304; 0.9261 0.0976 0.8115; 0.8202 0.0869 0.5680; 0.9372 0.0834 0.3223; 0.8120 0.0920 0.0810; 0.6200 0.8949 0.8795; 0.6343 0.8868 0.6237; 0.6218 0.8892 0.3782; 0.6442 0.8561 0.1296; 0.6287 0.6314 0.9093; 0.6137 0.6358 0.6282; 0.6482 0.6387 0.3493; 0.6068 0.3807 0.8754; 0.6361 0.3746 0.6252; 0.6288 0.3825 0.3742; 0.6372 0.4006 0.1206; 0.6808 0.1573 0.8235; 0.5716 0.1487 0.5768; 0.6858 0.1430 0.3287; 0.5705 0.1538 0.0654; 0.3545 0.8747 0.8724; 0.3810 0.8730 0.6222; 0.3721 0.8372 0.3729; 0.3943 0.8613 0.1172; 0.3767 0.6215 0.9102; 0.3554 0.6251 0.6034; 0.4228 0.5996 0.1842; 0.3709 0.3600 0.8756; 0.3823 0.3526 0.6223; 0.3604 0.3824 0.3728; 0.3689 0.3655 0.1164; 0.4277 0.0943 0.8224; 0.3196 0.0981 0.5720; 0.4298 0.0745 0.3271; 0.3195 0.0963 0.0778; 0.1186 0.8870 0.8687; 0.1312 0.8902 0.6250; 0.1207 0.8876 0.3762; 0.1456 0.8814 0.1266; 0.1438 0.6499 0.8487; 0.0893 0.6439 0.5949; 0.1920 0.6460 0.3490; 0.1045 0.6352 0.1021; 0.1049 0.3886 0.8804; 0.1303 0.3850 0.6193; 0.1143 0.3881 0.3720; 0.1308 0.3926 0.1262; 0.1778 0.1588 0.8282; 0.0725 0.1519 0.5754; 0.1875 0.1561 0.3245; 0.0743 0.1669 0.0825"}}, "notes_on_the_results": {"doubts": ["In every method the polar cell lies 38 to 40% of the way from the pure phase to the tetragonal phase, so its piezoelectric constants can be far from an undistorted one's.", "In r²SCAN+rVV10, r²SCAN, PBEsol and HSE06 the tetragonal cell has distorted with the cell's own period, and only 46 to 77% of the Hf and Zr that could have eight bonds keep them. That can halve its permittivity."]}, "run_times": ["one phase's search with PET-MAD, and its r²SCAN+rVV10 relaxations in our DFT code, 6 runs (94 atoms): 853 to 6,995 s each on 8 vCPUs (Intel Xeon).", "r²SCAN+rVV10 relaxations and responses to fields and strains, for 3 phases, in our DFT code (94 atoms): 6,378 s on 16 vCPUs (Intel Xeon).", "the phases relaxed again in r²SCAN, in our DFT code, with steps from PET-MAD (94 atoms): 437 s on 8 vCPUs (Intel Xeon).", "r²SCAN relaxations and responses to fields and strains, for 3 phases, in our DFT code (94 atoms): 2,856 s on 16 vCPUs (Intel Xeon 6975P-C).", "the phases relaxed again in PBEsol, in our DFT code, with steps from PET-MAD (94 atoms): 196 s on 8 vCPUs (AMD EPYC).", "PBEsol relaxations and responses to fields and strains, for 3 phases, in our DFT code (94 atoms): 3,850 s on 16 vCPUs (Intel Xeon).", "the phases relaxed again in LDA, in our DFT code, with steps from PET-MAD (94 atoms): 257 s on 8 vCPUs (AMD EPYC).", "LDA relaxations and responses to fields and strains, for 2 phases, in our DFT code (94 atoms): 1,004 s on 16 vCPUs (Intel Xeon).", "HSE06 relaxations and responses to fields and strains, for 3 phases, in our DFT code (94 atoms): 13,993 s on 16 vCPUs (AMD EPYC)."]}